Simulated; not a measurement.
{"fragment": "B", "formula": "B", "face": "CoSi₂(111)", "about": "Part of a survey of atoms and small clusters of C, B, Si and P, some with N or O, which a precursor or co-reactant might leave in the thermal atomic layer deposition of CoSi2 on itself. The slab was cut from the crystal at rev-vdW-DF2's lattice (a = 5.349 Å), and is 10.7 Å thick, with its lowest 50% of atoms held and Si outermost. In rev-vdW-DF2 it had the lowest surface energy of 18 endings of 9 low-index faces that aren't polar, each in its smallest cell, at chemical potentials midway between those of the film's equilibria with its two neighbouring solids. In rev-vdW-DF2's tests of this slab with Cl, CO and an adatom, a finer k-mesh than the energies' moved an energy of adsorption by up to 0.02 eV (1.6%), a wider cell (where the site was the same) by 0.01 eV (1.2%), and more held layers by 0.09 eV (7.5%), where the percentages are of those energies' mean size.", "method": "Plane-wave PAW DFT. rev-vdW-DF2 made the structures and vibrations, from starts that learned potentials proposed, and r²SCAN+rVV10, optB88-vdW and RPBE are single points on those structures. optB88-vdW is close kin to rev-vdW-DF2, so their agreement shows little, and RPBE has no dispersion, so it binds large fragments too weakly. A star marks what is adsorbed. Each fragment is alone in its cell on a clean face, where a film that grows is crowded and rough. Energies are electronic, with no zero-point energy unless they say so. The slab is Co36Si72, with its lowest 54 atoms held, in a cell of 1.12 nm² by 25 Å, with a dipole correction. Its k-mesh is 2×2 shifted for structures and 3×3 shifted for energies, which are extrapolated from a Gaussian smearing of 0.2 eV. Each energy had a search for lower electronic states. rev-vdW-DF2's also tested for a magnet, and the other methods have spin only where it found one. Free molecules and solids were relaxed in rev-vdW-DF2 too, in cells and meshes of their own, and each method has one cutoff for them and the slab. Atoms count as bonded within 1.22 times the sum of their covalent radii plus 0.1 Å, and hollows of different stacking aren't told apart. Wavenumbers are with the slab held still, so by the reduced mass the stretch of a bond to one of its atoms is too low, by up to about half where that atom is much the lighter.", "search": "The learned potential PET-MAD relaxed 32 starts, which were made by docking it at random sites. Another learned potential relaxed 48 more starts. DFT relaxed 1 of the proposed structures.", "known_errors": ["Against 9 binding energies of H, O and small molecules on Ru, Rh and Ir, derived from measurements, the mean absolute error was 0.33 eV (29% of the mean size) in rev-vdW-DF2, 0.49 (43%) in r²SCAN+rVV10, 0.33 (29%) in optB88-vdW and 0.29 (25%) in RPBE. In rev-vdW-DF2, all of them were too strong. RPBE's error is mostly that of NH₃ and two alkanes, which it binds too weakly or not at all. In rev-vdW-DF2, 7 differences between them of over 0.2 eV (0.61 on average) were 25% off, and 100% had the right sign. So rev-vdW-DF2 missed our pass mark (0.2 eV and 25%, with differences under 50% off and 85% right in sign). Trends between faces are barely tested. No measured case had a halogen, a precursor or a large ligand, or was on Mo or a compound.", "No measured case had B, Si, P, a bare cluster or a C–C scission, and the error in an energy of formation grows with each atom.", "A random 75 early fragments were searched again, about three times as hard and from another seed. In rev-vdW-DF2 that found a state over 0.1 eV lower (3% of a mean formation energy) in 6 of them, by at most 0.8 eV. The larger ones among them had had about 50 to 65 starts on PET-MAD, where later ones have 112."], "formation_energy_eV": {"reaction": "BH3(g) → B* + 1.5 H2(g)", "rev-vdW-DF2": -0.17, "r²SCAN+rVV10": -0.26, "optB88-vdW": 0.04, "RPBE": -0.16, "range": "0.30 eV, 190% of their mean size (0.30 eV without RPBE)", "signs": "differ"}, "in_rev-vdW-DF2": {"bonded": "B to 3 Co and 4 Si", "bonds_to_the_slab_Å": {"B1–Si(s)": [1.97, 2.25, 2.25, 2.26], "B1–Co(s)": [2.19, 2.2, 2.2]}, "bader_charge_e": -0.78, "work_function_eV": {"clean": 5.15, "with_it": 5.0}, "d_band_centre_of_the_bonded_atoms_when_clean_eV": -1.26, "largest_move_of_a_slab_atom_Å": 0.3, "wavenumbers_cm-1": "286 287 579", "structure_Å": "B1 0.00 0.00 0.23; Si(s) 0.00 0.00 -1.74; Co(s) 1.77 -1.02 -0.58; Co(s) 0.00 2.05 -0.58; Co(s) -1.77 -1.02 -0.58; Si(s) -0.01 -2.25 0.16; Si(s) -1.95 1.13 0.16; Si(s) 1.94 1.13 0.16"}, "run_times": ["a search for a fragment's poses with the learned potential PET-MAD (109 atoms): 110 s on 16 vCPUs (AMD EPYC).", "relaxations with a learned potential, and not DFT (109 atoms): 7 s on one shared H100.", "rev-vdW-DF2 relaxation of a slab, 2 runs (108 to 109 atoms): 32 to 68 s each on 16 vCPUs (AMD EPYC, Intel Xeon).", "rev-vdW-DF2 single point on a slab, with a search for lower electronic states, 3 runs (108 to 109 atoms): 21 to 468 s each on 16 vCPUs (AMD EPYC, Intel Xeon).", "r²SCAN+rVV10 single point on a slab, with a search for lower electronic states, 2 runs (108 to 109 atoms): 135 to 228 s each on 16 vCPUs (AMD EPYC, Intel Xeon).", "optB88-vdW single point on a slab, with a search for lower electronic states, 2 runs (108 to 109 atoms): 38 to 89 s each on 16 vCPUs (AMD EPYC, Intel Xeon).", "RPBE single point on a slab, with a search for lower electronic states, 2 runs (108 to 109 atoms): 31 to 78 s each on 16 vCPUs (AMD EPYC, Intel Xeon).", "rev-vdW-DF2 force constants of an adsorbate by finite differences in the DFT code (109 atoms): 111 s on 16 vCPUs (AMD EPYC)."]}